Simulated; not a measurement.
{"formula": "CaMg2In", "space_group": "Pmmn", "property": "relaxed structure and formation energy", "method": {"name": "r²SCAN", "program": "dft", "known_error": "On alloys and other crystals with few anions or none in our tests, it missed measured formation enthalpies by 0.05 eV per atom and volumes by 1.5% on average. Its competing phases and elements may have used one too. Put on one zero, their energies agreed within 0.13 meV per atom in nine of ten, but about one magnetic run in fifty ended in another state."}, "notes": ["A learned potential took the relaxation's first steps, and DFT finished it. No distortion of lower symmetry was looked for, except any that an order of spins or orbitals brings, so the crystal may be unstable against one.", "The hull is built from a list of measured and predicted phases of these elements, in the same method. Most of those were relaxed by a learned potential and then loosely by DFT, which in a few left the potential's cell as it was.", "The states at the Fermi level are averaged over about 0.1 eV.", "The formation energy is relative to fcc Ca, hcp Mg and tetragonal In.", "Our list of phases has no other structure of this formula, so none was compared."], "structure": {"origin_choice": 2, "cell": {"a": 4.897, "b": 6.227, "c": 6.94}, "sites": [["Ca", "2a", 0.25, 0.25, 0.0811], ["Mg", "4e", 0.25, 0.5009, 0.6304], ["In", "2b", 0.25, 0.75, 0.2468]], "relaxed_in": "r²SCAN", "before_relaxation": {"source": "a calculated one from the Alexandria database", "space_group": "Pmmn", "origin_choice": 2, "cell": {"a": 4.962, "b": 6.32, "c": 6.799}, "sites": [["Ca", "2a", 0.25, 0.25, 0.0889], ["Mg", "4e", 0.25, 0.5018, 0.6335], ["In", "2b", 0.25, 0.75, 0.2401]]}}, "values": {"formation_energy_eV_per_atom": -0.285, "energy_above_hull_meV_per_atom": 29, "cohesive_energy_eV_per_atom": 2.26, "band_gap_eV": 0.0, "states_at_fermi_level_per_eV_per_atom": 0.35, "unenhanced_sommerfeld_coefficient_mJ_per_K2_per_mol_of_atoms": 0.83, "density_g_per_cm3": 3.19, "volume_Å3_per_atom": 26.45, "magnetic_order": "none", "dimensions_of_bonding": 3, "is_polar": false, "nearest_neighbours_Å": {"Mg–In": 3.03, "Ca–In": 3.32}, "neighbours": {"Ca": "4 In (2 at 3.32 and 2 at 3.34 Å) and 6 Mg (2 at 3.50 and 4 at 3.52 Å)", "Mg": "3 In (2 at 3.03 and 1 at 3.08 Å), 4 Mg (2 at 3.04, 1 at 3.10 and 1 at 3.12 Å) and 3 Ca (1 at 3.50 and 2 at 3.52 Å)", "In": "6 Mg (4 at 3.03 and 2 at 3.08 Å) and 4 Ca (2 at 3.32 and 2 at 3.34 Å)"}, "lowest_mixture_of_other_formulas": [{"formula": "CaMgIn", "space_group": "P-62m", "share_of_atoms": 0.75, "formation_energy_eV_per_atom": -0.419, "structure_is_from": "OQMD"}, {"formula": "Mg", "share_of_atoms": 0.25}], "energy_above_that_mixture_meV_per_atom": 29}, "notes_on_the_results": {"notes": ["The relaxed crystal is itself among the listed phases, one from Alexandria.", "No lower state came from starting with parallel or opposed spins."]}, "run_times": {"relaxation_and_ground_state": ["The learned potential PET-MAD, first guess at the structure, which DFT may not use (8 atoms): 13 s on 4 vCPUs (AMD EPYC).", "r²SCAN single point, 7 runs (8 atoms): from 8 s (160 k-points, light settings) to 28 s (160 k-points, spin-polarised, light settings) on 4 vCPUs (AMD EPYC), summing to 1.8 min.", "r²SCAN single point, 4 runs (16 atoms, spin-polarised, light settings): from 10 s to 12 s (both of those: 72 k-points) on 16 vCPUs (AMD EPYC), summing to 45 s.", "r²SCAN relaxation (8 atoms, 180 k-points, 5 steps): 9 s on 16 vCPUs (AMD EPYC).", "r²SCAN single point with band energies (8 atoms, 240 k-points, bands at 206 k-points): 12 s on 16 vCPUs (AMD EPYC).", "Together these used 26 vCPU-minutes."]}}